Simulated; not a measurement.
{"formula": "Sr3Ag2As4", "space_group": "C2/m", "property": "optical response and colour of a metal", "method": {"name": "r²SCAN+rVV10", "program": "dft", "known_error": "In our tests on 21 metals, its reflectance near 633 nm missed the measured one by 4 percentage points in the median, but by 19 to 28 in copper, TiN and AuAl₂, and in an earlier test by 38 in VN."}, "notes": ["The spectrum is that of independent particles, without local fields or spin–orbit coupling. The free electrons' damping isn't calculated, but taken as 0.1 eV. The transitions between bands are smeared by 0.1 eV, and their lifetimes, which would smooth peaks and dips, are left out.", "A reflectance is a flat surface's at normal incidence, and the colour is that of its mirror reflection in daylight. They and ε are means over polarisations. The film is free-standing and has that mean ε, and the sunlight is AM1.5G. The sphere is far smaller than the wavelength, and a value for a range is a mean over photon energy.", "r²SCAN+rVV10 puts the filled d bands of Ag too high, so any transitions from them begin too low, in a true metal by some tenths of an eV.", "The lowest plasmon is taken as the first energy at which ε₁ rises through zero with an ε₂ under 2, or under 5 if that zero is sharp. The strongest peak of energy loss can lie far higher. Over 8 eV ε₁ often grazes zero, so the plasmon can be many eV wide, and another zero could have counted. Its energy hasn't been tested against measurement."], "structure": {"cell": {"a": 11.601, "b": 4.502, "c": 8.894, "beta": 104.32}, "sites": [["Sr", "2a", 0, 0, 0], ["Sr", "4i", 0.3531, 0, 0.3372], ["Ag", "4i", 0.3678, 0, 0.7229], ["As", "4i", 0.0752, 0, 0.3747], ["As", "4i", 0.2886, 0, 0.9659]], "relaxed_in": "r²SCAN+rVV10", "starting_structure": "a calculated one from the Alexandria database"}, "values": {"unscreened_plasma_energy_of_free_electrons_eV": 1.74, "least_unscreened_plasma_energy_over_polarisations_eV": 0.52, "polarisation_of_plasmon_and_onset": "in the direction in which the crystal conducts best", "lowest_plasmon_eV": 12.98, "interband_onset_eV": null, "reflectance_percent": {"450 nm": 42, "550 nm": 41, "633 nm": 38, "650 nm": 37}, "permittivity_at_633_nm": {"ε1": 7.9, "ε2": 8.6}, "interband_ε2": {"0.5 eV": 38, "0.75 eV": 22, "1 eV": 13, "1.25 eV": 11, "1.5 eV": 9.2, "2 eV": 8.9, "3 eV": 13, "5 eV": 5.7}, "colour_CIELAB": {"L*": 70, "a*": -1, "b*": -1, "C*": 2}, "sunlight_absorbed_by_an_opaque_piece_percent": 57, "daylight_through_a_10_nm_film_percent": 38, "width_of_hyperbolic_range_eV": 0.27, "absorption_of_a_small_sphere_in_water_um2_per_um3": {"400 to 700 nm": 13, "700 to 1350 nm": 5.9}, "mean_interband_ε2_from_800_to_2500_nm": 17}, "ground_state": {"method": "r²SCAN+rVV10", "program": "dft", "energy_above_hull_meV_per_atom": 79, "magnetic_order": "none"}, "notes_on_the_results": {"notes": ["The free electrons' plasma energy is 1.74 eV (2.7 along b, 1.3 at 32° from c and 0.5 at 46° from a). The plasmon is given for light polarised in the direction in which the crystal conducts best. That polarisation's ε₁ first rises through zero at 0.28 eV, but with an ε₂ of 105 that is too damped to count as a plasmon. The lowest zero that is sharp, or has little loss, is the plasmon at 12.98 eV.", "Up to 8 eV, the mean ε₂ of the transitions between bands has local peaks of 39 at 0.4 eV and 13 at 3.0 eV. For light polarised in the direction in which the crystal conducts best, the ε₂ of the transitions between bands is already over 1 at 0.3 eV, the lowest energy that is looked at, so no onset is given. A clear window, in which it stays under 1 just above the plasmon, is looked for only where the plasmon lies under 5 eV.", "At 633 nm, by axis, ε is 1.7 + 14i at 27° from c, 8.2 + 8.4i along b and 14 + 3.3i at 42° from a. Depending on the polarisation, the reflectance runs from 34 to 46%, a contrast of 12 points.", "Between 0.5 and 5 eV, a small sphere of it in water absorbs with its most prominent peak at 1.40 eV, where its cross-section for each volume is 8.7 μm² per μm³ and ε is −1.3 + 7.2i for the polarisation that absorbs most. By 5 eV that cross-section has risen further, to 69. The sphere's plasmon needs ε₁ near −3.5 and a small ε₂.", "From 0.82 eV to 1.09 eV the crystal is hyperbolic: ε₁ is negative for one polarisation and positive for another, and in both larger in size than ε₂. The loss matters least at 0.96 eV, where ε is −21 + 16i along b and 10 + 0.73i at 44° from a. Its lower end is set by the negative ε₁, and just beyond it ε is −35 + 35i along b. Its upper end is set by the negative ε₁, and just beyond it ε is −11 + 11i along b."]}, "run_times": {"this_property": ["r²SCAN+rVV10 single point with independent-particle optics (9 atoms, 288 k-points, 144-point k-mesh for the optics, 143 bands, k·p interpolation between the k-points): 49 s on 16 vCPUs (AMD EPYC)."]}}